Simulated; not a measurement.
{"reaction": "[PtCl₅(OH)]²⁻ + Cl⁻ + H⁺ ⇌ [PtCl₆]²⁻ + H₂O", "what": "Exchange of hydroxide, oxide or water for Cl⁻, and a proton, to give Pt(IV) with 6 × chloride, at a net charge of −2", "ligand": {"name": "chloride", "as_a_neutral_molecule": "HCl", "SMILES_without_its_movable_protons,_and_with_its_donors_numbered": "[Cl-:1]"}, "about": "An equilibrium in water at 25 °C and infinite dilution, of the sort that decides what wet etches, cleans and polishes dissolve and keep in solution. A complex here has one central atom, and is given in its lowest form found, with whatever number of bound waters that has. Ions and ligands are crossed to fill series, so many of these species would really precipitate, polymerise or react further, or form too slowly to be seen, and none of that is considered.", "series": ["Exchange of hydroxide, oxide or water for Cl⁻, and a proton, to give M(IV) with 6 × chloride, at a net charge of −2", "Exchange of hydroxide, oxide or water for L, with a charge of −1, and a proton, to give Pt(IV) with 6 × L, at a net charge of −2", "Exchange of hydroxide, oxide or water for Cl⁻, and a proton, to give Pt(IV) with n × chloride, at a net charge of −2", "Exchange of hydroxide, oxide or water for Cl⁻, and a proton, to give Pt(IV) with 6 × chloride, at a net charge of q"], "method": {"solvent": "There are two models of the water, both inside a continuum. The fuller one gives each solute 12 explicit outer waters, beyond any that are bound to its centre. The other has no outer waters. The continuum has no hydrogen bonds, and hydrates small or highly charged ions too weakly, so without outer waters a reaction that neutralises charge is often too favourable by many powers of ten.", "structures": "The learned potential OrbMol-v2, with a cheap continuum and corrections from DFT, searched the number of bound waters, the donors, the protons' places, the shape and the conformation. The lowest forms were then relaxed in B3LYP-D4 by PySCF, in C-PCM water with SMD's radii, with def2-SVP on H to F, def2-TZVP on heavier atoms (less the main groups' f functions), and diffuse functions on N, chalcogens and halogens. They were ranked by their free energy in ωB97M-V, the main method, less 8 kJ/mol for each bound water, which is our estimate of its gain from outer waters. The lowest was given outer waters, as were any close second and any likely form with one or two more bound waters, which may last only among outer ones. The lowest of those was then taken, by that method and the potential's vibrations, or by DFT's own where those were in doubt. It's used in every method. The model with no outer waters uses the form from which that cluster was begun, which needn't be its own lowest. Except under its clusters, a species is described below as it is with no outer waters.", "outer_waters": "The learned potential searched about 250 arrangements of the outer waters on that form, and B3LYP-D4 relaxed the whole of the likeliest cluster in which the solute keeps its protons and ligands. Its vibrations are from one-sided differences of DFT's forces, less the potential's estimate of their anharmonic error. A solute X has the chemical potential of X(H₂O)₁₂, less that of (H₂O)₁₂ at a twelfth of the liquid's concentration. One minimum so stands for the liquid's many arrangements. Bound waters may come off as it relaxes, which leaves more than 12 outer ones, and those further ones are subtracted at water's own chemical potential. The solute's conformation isn't searched again among the waters, so it may keep an inner hydrogen bond that they would really open. A free ligand, or an ion with only water's ligands, usually has the mean of two or three independent searches. Any CCSD(T) value with outer waters is ωB97M-V's, plus what CCSD(T) changes in the reaction without them, in which each proton is for this counted as H₃O⁺ less H₂O. There is none if a species has another form among the waters.", "free_energies": "All methods share the terms for nuclear motion: a rigid rotor with B3LYP-D4's unscaled harmonic vibrations, from differences of its forces, with Grimme's free-rotor entropy for modes under about 100 cm⁻¹. Small imaginary wavenumbers, which waters' nearly free turns often give, count as real. The terms include the spin's multiplicity and the symmetry number, which for a complex and its clusters is that of its donors on the nearest ideal polyhedron, halved if it's chiral and its ligand isn't. A linear complex has the whole molecule's, if that is larger. Other forms, conformers and orbital degeneracy aren't counted. Solutes are at 1 mol/L, and water is the pure liquid.", "stand_ins": "So it searched again, with a closed-shell element standing in for the centre, for the forms and outer waters of [PtCl₅(OH)]²⁻, and for the forms and outer waters of [PtCl₆]²⁻. DFT relaxed both results with the real element, and the second was taken if it was clearly lower or a new form.", "energies": "Final energies are single points by PySCF, in the def2-TZVPD basis with density fitting, in SMD's continuum of water at 25 °C, with SMD18's radii for Br and I and at least 2 Å for each metal. Elements past Kr have def2's scalar-relativistic core potentials, and there is no other relativity, no spin–orbit coupling and no counterpoise correction. The second continuum is C-PCM, with 1.2 times the van der Waals radii (1.32 Å for H, and at least 2.4 Å for metals) and no surface tensions. The values in a vacuum are on the same structures. There most ions with two or more negative charges don't bind their last electrons, which only the basis holds in. CCSD(T) is a composite estimate of its basis limit in a vacuum, with ωB97M-V's solvation energy added: Hartree–Fock in quadruple zeta, MP2's correlation extrapolated from triple and quadruple zeta (both by PySCF), and Psi4's DLPNO-CCSD(T) less its local MP2 in triple zeta, with its normal cut-offs, but for a tight one on pairs and looser ones on triples. The bases are jun-cc-pV(n+d)Z for H, B to F and Al to Cl, cc-pwCVnZ for the d block, and aug-cc-pwCVnZ less its highest diffuse shell for the heavier p block, with core potentials from Cu on. The d block's outer cores and the heavier p block's d shells are correlated, and other cores are frozen. On 14 small reactions of ours, the local approximation was 0.014 eV (0.6% of their mean size) from canonical CCSD(T) on average, and at most 0.04 eV (3%), and bound every complex a little too weakly.", "water": "With outer waters, a water molecule's chemical potential is the step from (H₂O)₁₂ to (H₂O)₁₃, by the means of about 16 searches of each. Without them, it's that of one molecule in the continuum, at 55.34 mol/L.", "protons": "With outer waters, the proton's chemical potential is calculated, as the step from (H₂O)₁₂ to H⁺(H₂O)₁₂. Without them it isn't calculated: its hydration free energy is −1112.5 kJ/mol, which Tissandier and colleagues derived from measurements (as given by Kelly, Cramer and Truhlar, J. Phys. Chem. B 111, 408).", "properties": "Charges, spins and Wiberg's bond orders are of ωB97M-V's orbitals in SMD, in intrinsic atomic orbitals that are built on the free atoms' Hartree–Fock orbitals. The frontier levels are that calculation's too, where the lowest empty one is often a diffuse state, and the dipole is about the centre of mass.", "tests": "Of 464 species that were searched again with twice the starts, 13 came out over 14 kJ/mol lower with outer waters, which is 2.5 powers of ten in a constant, and 13 as much higher. The largest fall was 25 kJ/mol. Of 925 searches of outer waters on ions that had several, 1 ended over 25 kJ/mol above their middle one, or the lower of two. Such a stray is left out, but wouldn't be noticed in a complex with a ligand, which nearly always has only one. In 189 reactions with no outer waters, ωB97M-V/def2-QZVPPD was 2.9 kJ/mol from the main method on average (4.2% of their free energies' mean size). In 189 reactions with no outer waters, ωB97M-V by Psi4 was 0.9 kJ/mol from the main method on average (1.3% of their free energies' mean size).", "runs": "The runs below include those on rival forms, whose warnings needn't apply to the forms that are used."}, "results": [{"model": "with 12 outer waters", "equation": "[PtCl₅(OH)]²⁻ + Cl⁻ + H⁺ ⇌ [PtCl₆]²⁻ + H₂O", "known_error": "We found too few measured constants of this sort to check it. As a rough guide, this is the check of our binding constants. Against 553 binding constants that were measured, or follow from measured constants, ωB97M-V's values with 12 outer waters were 2.5 powers of ten off on average (50% of their mean size), with a mean error of +1.8.", "scatter": "Independent searches of one solute's outer waters scatter by about 6 kJ/mol, which here is a standard deviation of about 1.5 in the value.", "log₁₀ K of exchange": {"ωB97M-V": 4.8, "PBE0-D3(BJ)": 3.4, "r²SCAN-D4": 2.2, "CCSD(T)": 6.8}, "agreement": "The 4 methods agree in sign, and span 4.6, or 96% of ωB97M-V's value. They share the structures and the model of the water, whose errors aren't in that spread."}, {"model": "with no outer waters", "equation": "[PtCl₅(OH)]²⁻ + Cl⁻ + H⁺ ⇌ [PtCl₆]²⁻ + H₂O", "known_error": "We found too few measured constants of this sort to check it. As a rough guide, this is the check of our binding constants. Against 553 binding constants that were measured, or follow from measured constants, ωB97M-V's values with no outer waters were 9.3 powers of ten off on average (185% of their mean size), with a mean error of +9.3.", "log₁₀ K of exchange": {"ωB97M-V": 11.2, "PBE0-D3(BJ)": 14.6, "r²SCAN-D4": 12.6, "LC-ωPBE-D3(BJ)": 14.3, "CCSD(T)": 15.0}, "agreement": "The 5 methods agree in sign, and span 3.8, or 34% of ωB97M-V's value. They share the structures and the model of the water, whose errors aren't in that spread.", "in_another_continuum": {"ωB97M-V in C-PCM": 8.3}}], "free_energy's_parts_kJ_per_mol": {"ωB97M-V energy in a vacuum": -1498.3, "ωB97M-V SMD solvation": 272.8, "the protons' cited hydration": 1112.5, "B3LYP-D4 nuclear motion, with spin and symmetry": 48.7, "total with no outer waters": -64.2, "ωB97M-V change to the model with outer waters": 37.0, "total with 12 outer waters": -27.2}, "species": [{"species": "[PtCl₅(OH)]²⁻", "spin": "singlet", "spins_tried": ["singlet"], "coordination_number": 6, "shape": "octahedral", "opposite_each_other": ["Cl and Cl", "Cl and Cl", "Cl and OH"], "bonds_to_the_centre": [{"donor": "Cl", "B3LYP-D4_lengths_Å": [2.369, 2.369, 2.372, 2.372, 2.387], "ωB97M-V_bond_orders": [0.46, 0.47, 0.47, 0.47, 0.45]}, {"donor": "OH", "B3LYP-D4_lengths_Å": [2.025], "ωB97M-V_bond_orders": [0.48]}], "ωB97M-V_charges_e": {"Pt": 1.27, "Cl, on average": -0.54, "OH": -0.56}, "most_positive_proton": {"on": "O", "ωB97M-V_charge_e": 0.371, "B3LYP-D4_bond_length_Å": 0.971}, "ωB97M-V_levels_eV": {"highest filled": -9.498, "lowest empty": -0.885}, "ωB97M-V_dipole_D": 1.89, "ωB97M-V_SMD_solvation_energy_kJ_per_mol": -710.5, "CCSD_T1_diagnostic": 0.0163, "B3LYP-D4_zero_point_energy_kJ_per_mol": 50.1, "symmetry_number": 4, "searched": {"relaxations by the learned potential": 704, "constitutions ranked by DFT": 7, "forms that DFT began to relax": 7}, "its_clusters_with_outer_waters": [{"hydrogen_bonds_given_to_the_outer_waters": 0, "hydrogen_bonds_taken_from_them": 6, "ωB97M-V_charge_on_them_e": -0.38, "B3LYP-D4_bonds_to_the_centre_Å": {"Cl": [2.348, 2.359, 2.37, 2.372, 2.388], "OH": [2.029]}, "ωB97M-V_chemical_potential_less_that_with_no_outer_waters_kJ_per_mol": -5.1}]}, {"species": "Cl⁻", "spin": "singlet", "ωB97M-V_most_negative_donor's_charge_e": -1.0, "ωB97M-V_levels_eV": {"highest filled": -8.9, "lowest empty": 2.17}, "ωB97M-V_dipole_D": 0.0, "ωB97M-V_SMD_solvation_energy_kJ_per_mol": -269.7, "CCSD_T1_diagnostic": 0.0066, "B3LYP-D4_zero_point_energy_kJ_per_mol": 0.0, "symmetry_number": 1, "its_clusters_with_outer_waters": [{"hydrogen_bonds_given_to_the_outer_waters": 0, "hydrogen_bonds_taken_from_them": 4, "ωB97M-V_charge_on_them_e": -0.25, "ωB97M-V_chemical_potential_less_that_with_no_outer_waters_kJ_per_mol": -32.2}, {"hydrogen_bonds_given_to_the_outer_waters": 0, "hydrogen_bonds_taken_from_them": 4, "ωB97M-V_charge_on_them_e": -0.27, "ωB97M-V_chemical_potential_less_that_with_no_outer_waters_kJ_per_mol": -30.5}, {"hydrogen_bonds_given_to_the_outer_waters": 0, "hydrogen_bonds_taken_from_them": 4, "ωB97M-V_charge_on_them_e": -0.26, "ωB97M-V_chemical_potential_less_that_with_no_outer_waters_kJ_per_mol": -31.9}]}, {"species": "[PtCl₆]²⁻", "spin": "singlet", "spins_tried": ["singlet"], "coordination_number": 6, "shape": "octahedral", "bonds_to_the_centre": [{"donor": "Cl", "B3LYP-D4_lengths_Å": [2.373, 2.373, 2.373, 2.373, 2.373, 2.373], "ωB97M-V_bond_orders": [0.47, 0.47, 0.47, 0.47, 0.47, 0.47]}], "ωB97M-V_charges_e": {"Pt": 1.17, "Cl, on average": -0.53}, "ωB97M-V_levels_eV": {"highest filled": -9.54, "lowest empty": -0.941}, "ωB97M-V_dipole_D": 0.0, "ωB97M-V_SMD_solvation_energy_kJ_per_mol": -676.6, "CCSD_T1_diagnostic": 0.0156, "B3LYP-D4_zero_point_energy_kJ_per_mol": 18.6, "B3LYP-D4_symmetric_stretch_of_the_bonds_to_the_centre_cm⁻¹": 315, "symmetry_number": 24, "searched": {"relaxations by the learned potential": 704, "constitutions ranked by DFT": 4, "forms that DFT began to relax": 4}, "B3LYP-D4_harmonic_wavenumbers_cm⁻¹": "124 126 128 142 143 144 165 166 167 293 294 298 298 299 315", "B3LYP-D4_atoms_Å": "Pt 0.000 0.000 0.000; Cl 1.568 -1.677 0.598; Cl -1.568 1.678 -0.597; Cl -1.773 -1.554 0.276; Cl -0.195 0.632 2.279; Cl 0.195 -0.631 -2.279; Cl 1.773 1.554 -0.276", "its_clusters_with_outer_waters": [{"hydrogen_bonds_given_to_the_outer_waters": 0, "hydrogen_bonds_taken_from_them": 6, "ωB97M-V_charge_on_them_e": -0.27, "B3LYP-D4_bonds_to_the_centre_Å": {"Cl": [2.36, 2.367, 2.368, 2.368, 2.368, 2.369]}, "ωB97M-V_chemical_potential_less_that_with_no_outer_waters_kJ_per_mol": -1.6}], "the_first_cluster's_B3LYP-D4_atoms_Å": "Pt 0.000 0.000 0.000; Cl 1.300 -1.964 -0.238; Cl -1.313 1.956 0.256; Cl -1.927 -1.347 0.203; Cl 0.337 -0.108 2.341; Cl -0.327 0.092 -2.343; Cl 1.948 1.327 -0.225; O -5.278 -0.490 0.142; H -4.544 -0.894 -0.347; H -4.823 0.038 0.843; O 2.601 0.570 -5.869; H 2.565 0.019 -5.049; H 1.738 0.439 -6.289; O -0.870 -4.392 -0.739; H -1.768 -4.426 -0.317; H -0.485 -3.549 -0.432; O -3.297 -4.565 0.525; H -3.123 -4.178 1.418; H -3.958 -3.982 0.122; O 0.066 -3.506 2.832; H 0.336 -4.261 2.255; H 0.313 -2.701 2.345; O -3.908 0.985 2.046; H -3.153 1.277 1.500; H -3.508 0.312 2.651; O -0.980 -3.054 -3.211; H -0.902 -2.140 -2.881; H -1.025 -3.603 -2.395; O 0.669 -5.653 1.188; H 0.109 -5.349 0.434; H 0.239 -6.458 1.514; O 1.565 -3.443 -4.166; H 0.627 -3.346 -3.862; H 1.506 -3.584 -5.123; O -2.586 -0.809 3.678; H -2.718 -1.757 3.445; H -1.713 -0.601 3.294; O 2.559 -0.938 -3.564; H 2.249 -1.848 -3.796; H 1.833 -0.578 -3.023; O -2.636 -3.528 2.991; H -1.641 -3.559 2.953; H -2.883 -4.104 3.730"}], "run_times": ["a search by a learned potential (OrbMol-v2, with a cheap continuum), with single points by B3LYP-D4 in C-PCM water in PySCF, 3 runs (3 to 11 atoms): 18 to 60 s each on 8 vCPUs (AMD EPYC).", "relaxation of the likeliest forms by B3LYP-D4 in C-PCM water, in PySCF, 4 runs (7 to 8 atoms): 54 to 122 s each on 8 vCPUs (AMD EPYC).", "a search by a learned potential (OrbMol-v2, with a cheap continuum), with single points and forces by B3LYP-D4 in C-PCM water in PySCF, 2 runs (7 to 8 atoms): 65 to 83 s each on 8 vCPUs (AMD EPYC).", "a search by a learned potential (OrbMol-v2, with a cheap continuum and a closed-shell stand-in for the centre), with single points and forces by B3LYP-D4 in C-PCM water in PySCF, 4 runs (7 to 11 atoms): 61 to 109 s each on 8 vCPUs (AMD EPYC).", "relaxation of the likeliest forms by B3LYP-D4 in C-PCM water, in PySCF (3 atoms): 17 s on 4 vCPUs (AMD EPYC).", "vibrations by B3LYP-D4 in C-PCM water, in PySCF (3 atoms): 5 s on 4 vCPUs (AMD EPYC).", "def2-TZVPD single points in PySCF, in four functionals in SMD water, and in ωB97M-V also in C-PCM and a vacuum, 5 runs (1 to 8 atoms): 9 to 277 s each on 4 vCPUs (AMD EPYC).", "vibrations by B3LYP-D4 in C-PCM water, in PySCF, 2 runs (7 to 8 atoms): 84 to 165 s each on 16 vCPUs (AMD EPYC, Intel Xeon).", "a search of outer waters by a learned potential (OrbMol-v2, with a cheap continuum), 5 runs (37 to 44 atoms): 419 to 708 s each on 32 vCPUs (AMD EPYC).", "relaxation with outer waters by B3LYP-D4 in C-PCM water, in PySCF, 7 runs (37 to 44 atoms): 310 to 1,009 s each on 16 vCPUs (AMD EPYC, Intel Xeon).", "a search of outer waters by a learned potential (OrbMol-v2, with a cheap continuum), with a closed-shell stand-in for the centre, 2 runs (43 to 44 atoms): 715 to 955 s each on 32 vCPUs (AMD EPYC).", "vibrations with outer waters by B3LYP-D4 in C-PCM water, in PySCF, 7 runs (37 to 44 atoms): 642 to 1,978 s each on 32 vCPUs (AMD EPYC, Intel Xeon).", "def2-TZVPD single points in PySCF, in three functionals in SMD water, 2 runs (43 to 44 atoms): 1,048 to 1,189 s each on 16 vCPUs (AMD EPYC, Intel Xeon).", "single point by B3LYP-D4 in C-PCM water, in PySCF (1 atoms): 11 s on 4 vCPUs (AMD EPYC).", "def2-TZVPD single points in PySCF, in three functionals in SMD water, 3 runs (37 atoms): 535 to 639 s each on 8 vCPUs (AMD EPYC, Intel Xeon)."]}